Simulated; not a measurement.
{"formula": "K3Si(NO3)F6", "space_group": "P6_3/mmc", "property": "refractive index and optical absorption", "method": {"name": "r²SCAN by independent particles, moved to HSE06's gap, without excitons, local fields, phonons or spin–orbit coupling", "program": "dft", "known_error": "In our tests on 54 crystals with direct gaps over 1.2 eV, it missed the refractive index measured below the gap by 3% on average, while Abbe numbers were about a quarter too high, and absorption near the edge was often only half the measured."}, "notes": ["Local fields, which are strong in a molecule or a molecular ion, would lower the index most along its bonds, and can halve the birefringence.", "The nitrate ion also absorbs light near 4.1 eV, by an excitation within the ion, which a band gap leaves out (in water at 303 nm: Holliman et al., 2017, Sci. Rep. 7, 11105).", "The remaining notes are on the crystal's structure and ground state.", "The gap in r²SCAN is typically 20 to 30% too narrow, by our tests."], "caution": "Some of these results are doubtful; see the notes after them.", "values": {"refractive_index_at_long_wavelengths": 1.46, "electronic_permittivity": 2.12, "refractive_index_at_589_nm": 1.47, "refractive_index_at_589_nm_by_polarisation": {"across c": 1.5, "along c": 1.39}, "birefringence_at_long_wavelengths": 0.109, "birefringence_at_589_nm": 0.117, "abbe_number": 69, "onset_of_direct_absorption_at_1_per_μm_eV": 7.03, "onset_above_band_gap_eV": 1.45, "onset_of_direct_absorption_at_10_per_μm_eV": 7.06, "direct_absorption_at_589_nm_per_μm": 0, "efficiency_of_an_ideal_solar_cell_0.5_μm_thick_by_direct_absorption_percent": 0.0}, "structure": {"cell": {"a": 5.588, "c": 14.282}, "sites": [["K", "2b", 0, 0, 0.25], ["K", "4f", "1/3", "2/3", 0.5902], ["Si", "2a", 0, 0, 0], ["N", "2c", "1/3", "2/3", 0.25], ["O", "6h", 0.4629, 0.9258, 0.25], ["F", "12k", 0.1431, 0.2862, 0.0684]], "relaxed_in": "r²SCAN", "starting_structure": "a calculated one from the Materials Project"}, "ground_state": {"method": "r²SCAN", "program": "dft", "energy_above_hull_meV_per_atom": 0, "magnetic_order": "none"}, "notes_on_the_results": {"notes": ["Every transition is moved up by 1.51 eV, which makes the least direct gap 5.58 eV, as in HSE06. That is also its band gap.", "The transition across r²SCAN's least direct gap, at Γ, is forbidden or nearly so: its Kane energy 2|p|²/m is under 0.01 eV. The first transition at that point whose mean Kane energy is 1 eV or more lies 1.50 eV higher.", "Direct absorption that is under 1 per μm, but can still matter in a thick piece, begins at the least direct gap of 5.58 eV.", "Some polarisation reaches 1 per μm at 7.03 eV, but from 7.59 to 7.83 eV none does, and only at 7.96 eV do they all. By axis, it is first reached at 7.03 eV across c and 7.96 eV along c. In between, the strongest absorption falls back to 0.26 per μm, at 7.75 eV.", "Up to 13 eV, the mean ε₂, smoothed, has peaks of 6.3 at 7.2 eV, 0.16 at 8.0 eV, 0.13 at 8.9 eV and 0.59 at 11.5 eV.", "A weaker band lies below the main absorption, and the onset at 1 per μm may be either's.", "The onsets share the error of HSE06's gap. In our tests on crystals other than halides to which it gave 4 to 6 eV, HSE06 missed 14 measured band gaps by 0.4 eV on average, nearly always too narrow, and 28 edges of absorption by as much, either way."]}, "run_times": {"this_property": ["HSE06 single point with band energies (28 atoms, 32 k-points, bands at 2 k-points): 44 s on 16 vCPUs (AMD EPYC).", "r²SCAN single point with independent-particle optics, 2 runs (28 atoms, 50 k-points): 22 s (1 k-point for the optics, 48 empty bands) and 8.3 min (83 empty bands) on 4 vCPUs (AMD EPYC).", "Together these used 46 vCPU-minutes."]}}